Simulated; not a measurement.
{"material": "amorphous Si₅₄Ge₂₂Ti₁₆B₈ oxide", "family": "silicate glasses and oxynitrides", "design": {"base": "Si", "second": "Ti", "second_percent": 16, "third": "B", "third_percent": 8, "fourth": "Ge", "fourth_percent": 22, "nitrogen": 0}, "nominal_atomic_percent": {"B": 2.7, "Ge": 7.43, "O": 66.22, "Si": 18.24, "Ti": 5.41}, "method": "One cell of this glass, which learned potentials quenched from the melt and DFT then relaxed. One cell's values scatter about the glass's. Springs kept the hot anions from pairing. So fast a quench leaves more disorder than a real glass has, and the composition may really crystallise or unmix. VASP then calculated the cells in r²SCAN+rVV10 at one k-point, without spin. A learned potential proposes how the ions follow a strain or a field, and directions in which it slides are pinned. That can leave one cell's modulus a fifth too high. The moduli are Voigt's averages, an upper bound. Neighbours are counted within 1.32 times the cation's usual distance to its three nearest anions, and their means are over the cations. The mean bond length averages each kind of bond's median. The formation energy is from the elements' crystals and molecules, with no correction. The electrons' responses are plain r²SCAN's. The spectrum is of independent electrons on a finer mesh, with the empty bands raised by HSE06's shift. Tauc's line is fitted where α is 30,000 to 200,000 per cm, and no gap is given where it ends well below the cells' lowest transitions. The index is at 633 nm, from ε∞ in a finite field, with that spectrum's dispersion.", "check_against_measurements": {"summary": "Against measurements on dense films and bulk glasses of oxides and oxynitrides, this method's mean error, and its root-mean-square error in a change, were: density 1% low and 5% (45 cases); Young's modulus 18% low and 21% (29 cases); index 1% high and 3% (34 cases); dielectric constant κ 3% low and 37% (76 cases); Tauc gap 13% low and 23% (31 cases, and 1 with no value). Over amorphous materials of all sorts, they were 1% high and 2% for 50 bond lengths, and 1% high and 13% for 53 coordination numbers. No formation energy or thermal conductivity was compared.", "properties": {"density": {"bar": "met", "least_change_taken_as_resolved": "12%"}, "Young's modulus": {"bar": "missed, with an error in a change of 21% (23% among films), against a bar of 11% and 64% for predicting no change", "least_change_taken_as_resolved": "26%"}, "refractive index": {"bar": "missed, with an error in a change of 4.1% among films, against a bar of 3.5% and 19% for predicting no change", "least_change_taken_as_resolved": "7%"}, "dielectric constant κ": {"bar": "missed, with an error in a change of 37% (45% among films), against a bar of 15% and 90% for predicting no change", "least_change_taken_as_resolved": "57%"}, "Tauc gap": {"bar": "missed, with an error in a change of 23%, against a bar of 9% and 39% for predicting no change", "least_change_taken_as_resolved": "26%"}, "mean bond length": {"bar": "missed, with an error in a change of 2.7% among films, against a bar of 2% and 22% for predicting no change", "least_change_taken_as_resolved": "4%"}, "mean coordination number": {"bar": "missed, with an error in a change of 13% (15% among films), against a bar of 10% and 69% for predicting no change", "least_change_taken_as_resolved": "17%"}}}, "atoms_in_the_cell": {"B": 4, "Ge": 7, "O": 66, "Si": 18, "Ti": 5}, "density_g_per_cm3": 2.631, "youngs_modulus_gpa": 47.355, "mean_coordination": 4.0, "mean_bond_length_angstrom": 1.663, "formation_energy_ev_per_atom": -2.702, "static_dielectric_constant": 5.092, "refractive_index": 1.583, "tauc_gap_ev": 4.943, "bulk_modulus_gpa": 23.448, "shear_modulus_gpa": 20.352, "electronic_dielectric_constant": 2.458, "hse06_gap_between_levels_at_gamma_ev": 4.412, "failures": [], "structure_from_the_learned_potential": {"cubic_cell_side_angstrom": 11.459, "positions_angstrom": {"B": [[0.63, 10.345, 3.264], [10.022, 1.96, 1.524], [4.908, 9.619, 4.251], [6.986, 9.499, 0.689]], "Ge": [[7.847, 7.704, 7.12], [11.325, 1.301, 3.16], [7.648, 9.944, 9.446], [2.642, 6.478, 1.521], [3.798, 1.757, 10.319], [5.593, 0.498, 8.039], [7.889, 3.439, 1.477]], "O": [[4.065, 1.333, 5.155], [9.926, 7.74, 1.781], [3.223, 7.313, 7.567], [7.302, 5.081, 9.841], [3.693, 3.787, 4.414], [0.264, 10.879, 9.487], [9.373, 8.344, 6.679], [5.971, 10.46, 4.181], [11.043, 1.981, 9.992], [1.155, 7.053, 2.205], [3.705, 10.125, 4.699], [7.908, 9.664, 11.142], [3.445, 5.758, 9.699], [5.002, 8.295, 3.949], [10.277, 7.644, 4.284], [4.65, 1.746, 8.808], [4.611, 8.041, 9.754], [9.123, 10.684, 8.866], [8.351, 2.979, 5.789], [0.929, 7.811, 6.223], [11.213, 1.476, 4.893], [5.633, 9.403, 0.406], [6.842, 1.2, 7.059], [9.87, 0.757, 2.214], [3.676, 3.387, 10.863], [9.117, 2.476, 0.665], [10.727, 8.554, 9.034], [5.473, 6.033, 8.136], [7.501, 9.365, 1.951], [9.263, 7.048, 10.61], [0.247, 10.179, 4.601], [10.985, 10.33, 7.038], [6.768, 3.696, 7.765], [2.209, 1.094, 9.923], [7.444, 7.1, 3.65], [0.209, 8.045, 11.418], [2.124, 5.229, 0.426], [6.609, 0.45, 1.868], [1.343, 5.474, 7.327], [6.104, 2.832, 4.45], [7.321, 8.45, 8.621], [6.305, 11.03, 9.314], [2.745, 6.125, 5.234], [4.62, 0.96, 0.158], [7.955, 0.937, 4.246], [8.327, 3.342, 3.169], [1.52, 4.048, 9.556], [4.454, 1.907, 2.614], [2.114, 0.054, 6.241], [3.624, 5.776, 2.746], [8.987, 2.187, 8.197], [3.611, 7.697, 0.726], [0.212, 1.443, 7.795], [0.057, 6.185, 9.555], [8.814, 9.819, 3.991], [4.57, 10.982, 7.034], [5.342, 5.853, 4.725], [6.178, 6.945, 0.127], [1.15, 0.133, 2.943], [8.156, 5.092, 1.072], [6.547, 7.922, 5.988], [0.412, 9.476, 2.273], [6.294, 2.916, 1.02], [8.0, 5.998, 7.455], [10.799, 4.027, 8.182], [11.186, 2.619, 1.982]], "Si": [[3.837, 5.4, 4.296], [4.573, 2.464, 4.13], [6.119, 7.266, 4.556], [4.968, 8.009, 11.358], [0.567, 4.987, 8.636], [3.665, 11.362, 5.745], [10.769, 7.451, 10.208], [4.2, 6.82, 8.762], [10.599, 10.078, 8.617], [7.681, 2.506, 4.389], [6.857, 5.209, 8.296], [7.737, 2.539, 7.212], [10.511, 2.496, 8.523], [0.033, 8.051, 1.579], [2.066, 6.718, 6.569], [0.717, 0.953, 9.401], [2.696, 4.612, 10.522], [5.505, 1.524, 1.419]], "Ti": [[7.464, 10.94, 3.271], [7.77, 6.171, 11.176], [8.798, 8.225, 3.146], [10.847, 8.588, 5.599], [0.384, 0.18, 6.03]]}}, "structure_relaxed_by_dft": {"cubic_cell_side_angstrom": 11.408, "positions_angstrom": {"B": [[0.65, 10.309, 3.244], [9.991, 1.961, 1.468], [4.889, 9.576, 4.222], [6.943, 9.474, 0.738]], "Ge": [[7.796, 7.673, 7.105], [11.301, 1.305, 3.11], [7.614, 9.89, 9.447], [2.62, 6.434, 1.505], [3.801, 1.741, 10.261], [5.569, 0.453, 7.979], [7.868, 3.444, 1.471]], "O": [[4.044, 1.324, 5.163], [9.862, 7.721, 1.748], [3.201, 7.313, 7.506], [7.288, 5.049, 9.806], [3.677, 3.766, 4.391], [0.27, 10.811, 9.439], [9.299, 8.336, 6.623], [5.964, 10.413, 4.216], [10.984, 1.96, 9.974], [1.119, 6.988, 2.179], [3.668, 10.082, 4.633], [7.876, 9.656, 11.149], [3.394, 5.796, 9.665], [4.993, 8.254, 3.903], [10.264, 7.571, 4.241], [4.589, 1.694, 8.714], [4.569, 8.076, 9.697], [9.077, 10.635, 8.845], [8.33, 2.976, 5.784], [0.905, 7.833, 6.196], [11.165, 1.484, 4.848], [5.59, 9.386, 0.444], [6.817, 1.163, 7.001], [9.854, 0.743, 2.158], [3.732, 3.393, 10.756], [9.074, 2.486, 0.622], [10.693, 8.495, 8.94], [5.442, 6.026, 8.127], [7.452, 9.293, 1.999], [9.221, 7.037, 10.543], [0.243, 10.158, 4.575], [10.893, 10.314, 6.983], [6.699, 3.661, 7.738], [2.196, 1.085, 9.924], [7.428, 7.035, 3.695], [0.213, 8.043, 11.348], [2.124, 5.154, 0.434], [6.607, 0.419, 1.873], [1.307, 5.479, 7.279], [6.098, 2.802, 4.423], [7.305, 8.374, 8.643], [6.261, 10.962, 9.284], [2.697, 6.118, 5.185], [4.629, 0.945, 0.147], [7.984, 0.927, 4.236], [8.33, 3.327, 3.155], [1.54, 4.008, 9.48], [4.435, 1.856, 2.614], [2.1, 0.031, 6.245], [3.633, 5.765, 2.725], [8.919, 2.16, 8.199], [3.558, 7.673, 0.705], [0.208, 1.434, 7.767], [0.073, 6.135, 9.544], [8.821, 9.752, 4.012], [4.57, 10.859, 6.974], [5.301, 5.823, 4.752], [6.13, 6.938, 0.094], [1.189, 0.143, 2.909], [8.115, 5.11, 1.095], [6.476, 7.921, 5.995], [0.424, 9.429, 2.263], [6.272, 2.901, 1.04], [7.952, 5.955, 7.398], [10.732, 4.003, 8.148], [11.159, 2.625, 1.932]], "Si": [[3.808, 5.379, 4.28], [4.561, 2.439, 4.122], [6.084, 7.232, 4.568], [4.92, 8.011, 11.301], [0.562, 4.955, 8.59], [3.64, 11.288, 5.717], [10.731, 7.422, 10.142], [4.168, 6.838, 8.718], [10.545, 10.03, 8.563], [7.682, 2.495, 4.378], [6.814, 5.179, 8.264], [7.688, 2.515, 7.191], [10.445, 2.476, 8.507], [0.026, 8.02, 1.56], [2.031, 6.721, 6.524], [0.715, 0.937, 9.38], [2.703, 4.591, 10.454], [5.498, 1.495, 1.422]], "Ti": [[7.453, 10.876, 3.295], [7.732, 6.169, 11.123], [8.769, 8.162, 3.156], [10.769, 8.579, 5.541], [0.374, 0.206, 6.005]]}}, "run_times": ["melt and quench on the learned potential PET-MAD-S 1.6, 6 runs (98 to 100 atoms): 3,845 to 8,193 s each on 4 vCPUs (AMD EPYC, Intel Xeon).", "r²SCAN+rVV10 relaxation in VASP, 6 runs (98 to 100 atoms): 469 to 1,693 s each on 16 vCPUs (AMD EPYC, Intel Xeon).", "r²SCAN response to a field in VASP, 4 runs (98 to 100 atoms): 1,046 to 2,487 s each on 16 vCPUs (AMD EPYC, Intel Xeon).", "r²SCAN+rVV10 force constants in VASP, 4 runs (98 to 100 atoms): 1,060 to 1,441 s each on 16 vCPUs (AMD EPYC, Intel Xeon).", "r²SCAN+rVV10 elastic constants in VASP, 6 runs (98 to 100 atoms): 1,755 to 2,724 s each on 16 vCPUs (AMD EPYC, Intel Xeon).", "HSE06 levels in VASP, 4 runs (98 to 100 atoms): 169 to 213 s each on 16 vCPUs (AMD EPYC, Intel Xeon).", "r²SCAN optical spectrum in VASP, 4 runs (98 to 100 atoms): 437 to 841 s each on 16 vCPUs (AMD EPYC, Intel Xeon).", "r²SCAN response to a field in VASP (again, by damped steps, as the Born charges had missed their sum rule) (98 atoms): 3,148 s on 16 vCPUs (AMD EPYC)."]}